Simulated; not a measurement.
{"formula": "TaVAl", "space_group": "Imma", "property": "magnetic ground state among collinear orders", "method": {"name": "r²SCAN", "program": "dft", "known_error": "On metals of V to Ni other than oxides and halides in our tests, it told rightly whether a magnet has a net moment or is an antiferromagnet in 82 of 96, made strong magnets' net moments 14% too large on average, and gave moments to 13 of 22 that have no magnetic order. Its competing phases and elements may have used any of our builds. Put on one zero, their energies agreed within 0.13 meV per atom in nine of ten, but about one magnetic run in fifty ended in another state."}, "notes": ["The moments are spins alone, and a site's is that within a sphere whose radius is about 0.4 of its atom's shortest bond.", "The values with spin–orbit coupling rest on a further run, with no atom moved and the spins started along c. All the others leave it out.", "Plain r²SCAN's moments in the antiferromagnetic metals that we tested were about right where the measured ones are large, but 1 to 2 μB too high where those are about 2 μB or less. Plain r²SCAN also gives moments, small or large, to many metals that have no magnetic order."], "caution": "Some of these results are doubtful; see the notes after them.", "structure": {"cell": {"a": 4.975, "b": 5.081, "c": 7.325}, "sites": [["Ta", "4e", 0, 0.25, 0.6268], ["V", "4c", 0.25, 0.25, 0.25], ["Al", "4a", 0, 0, 0]], "relaxed_in": "r²SCAN", "starting_structure": "a calculated one from the Alexandria database"}, "values": {"magnetic_order": "antiferromagnetic", "kind_of_order_is_decided_in_this_method": true, "net_moment_μB_per_formula_unit": 0.0, "site_moments_μB": {"V": [0.6, -0.6]}, "with_spin_orbit": {"sizes_of_spin_moments_μB": {"V": 0.61}}, "without_it_on_the_same_k_points": {"sizes_of_spin_moments_μB": {"V": 0.59}}, "list_of_orders": [{"order": "the ground state's order (spins opposed in all of the V–V pairs at 2.48 Å and none at 4.45 Å)", "energy_meV_per_magnetic_atom": -3.2}, {"order": "spins opposed in all of the V–V pairs at 2.48 Å and half at 4.45 Å", "energy_meV_per_magnetic_atom": -2.9}, {"order": "no moments", "energy_meV_per_magnetic_atom": 0}]}, "ground_state": {"method": "r²SCAN", "program": "dft", "energy_above_hull_meV_per_atom": 70}, "notes_on_the_results": {"notes": ["By their coarse meshes of k-points, the list's energies can be several meV off.", "Another structure of this formula, one built by analogy with a form of TaZnAl, in space group Amm2, lies 9 meV per atom below the crystal.", "Spins are opposed in all of the V–V pairs at 2.49 Å. The spins form alternating (100) layers, 2.5 Å apart. Only some starts reach its moments, and DFT often gives such a metal moments that the real one lacks, so this one's may not be real.", "This is the lowest state found from ten collinear starts. The list's distances and energies, per V, are from rougher runs with fewer k-points, on the structure relaxed from parallel spins. With the two compared states relaxed and with the full k-points, this state lies 4.9 meV per V below the state without moments."]}}